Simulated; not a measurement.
{"material": "amorphous SiO₂/largely crystalline HfO₂ with an oxide layer of 50% Al and 50% Y", "family": "dipole layers between amorphous silica and largely crystalline hafnia", "design": {"dopant": "Y", "codopant": "Al", "share": 50}, "added_cations_1e14_per_cm2": {"Al": 3.63, "Y": 3.63}, "method": "Learned potentials made this structure. NEP89 quenched the two films, and PET-MAD relaxed them, and then, with every mass set to 25 u, melted the middle of the stack at 5000 K, held it at 3200 K for 4.5 ps, cooled it to 1400 K in 9 ps and then to 100 K, and relaxed it. r²SCAN at 500 eV (PAW, Γ point, dipole correction) then relaxed it for up to 12 steps, towards 0.12 eV/Å. Atoms tagged 0 stayed where the potentials put them, and those tagged 2 moved as one body. The undoped stacks' and crystalline oxides' values were calculated beforehand in the DFT code, with the same PAW files. A threshold shift is the vacuum step of a blank, which is the same stack with a layer of HfO₂, less this stack's.", "check_against_measurements": "This method missed its check: for six elements, differences between mean shifts were 0.32 V off, where 0.25 was allowed and predicting no change gives 0.44. That supports a large change's direction, and not its size. The other quantities are unchecked. Measured with Al alone, in other stacks: +40 mV for each 10¹⁴/cm² (Suarez-Segovia et al., IEEE Electron Device Letters), and +0.12 V for 0.56 nm of its oxide (Zheng et al., IEEE Transactions on Electron Devices, 2022). Measured with Y alone, in other stacks: −0.14 V for 0.1 nm of its oxide, and −0.22 V for 0.7 nm (Zheng et al., IEEE Transactions on Electron Devices, 2022).", "limits": "There is no silicon channel, gate metal or fixed charge, and the layer was put at the interface by hand. The potentials have no explicit long-range electrostatics. PET-MAD's energies favour large dipoles more than r²SCAN's do, so it probably exaggerates differences between layers. The slab's free faces can set its gap. The melt's height is fixed by an assumed volume for each oxide, which the added thickness mostly repeats.", "note": "This is one small glass. Its step scatters from glass to glass by 0.6 to 1.2 V, depending on the layer, so only the mean of many is a prediction. A state's shares are as the DFT code divides it among the atoms, and another division would give other shares.", "zero_of_the_shifts": "The blank only adds HfO₂ to HfO₂, which should shift nothing, yet its vacuum step lies 0.26 ± 0.05 V from that of the stack with no layer, for an unknown cause. So the zero of these shifts is unsure by about that much, and those from the blank were mostly more negative than the measured ones. This layer's mean shift is negative from the blank and positive from the stack with no layer, so the calculation doesn't show which way it moves a threshold.", "threshold_shift_of_all_cells_V": {"mean": -0.181, "standard_error": 0.07, "cells": 128, "mean_from_the_stack_with_no_layer": 0.084}, "r2SCAN": {"vacuum_step_hafnia_less_silica_eV": -1.693, "slab_gap_eV": 3.85, "highest_filled_state_shares": {"O": 0.96, "Si": 0.03, "Hf": 0.0, "Y": 0.0, "Al": 0.01}, "lowest_empty_state_shares": {"O": 0.42, "Si": 0.0, "Hf": 0.58, "Y": 0.0, "Al": 0.0}, "threshold_shift_V": 0.016, "largest_force_left_eV_per_angstrom": 0.111, "dopants": {"Al": {"effective_coordination_number": 4.47, "oxygen_bond_angstrom": 1.819, "share_of_its_oxygens_on_Si": 0.5, "share_of_its_oxygens_on_Hf": 0.62}, "Y": {"effective_coordination_number": 5.08, "oxygen_bond_angstrom": 2.261, "share_of_its_oxygens_on_Si": 0.5, "share_of_its_oxygens_on_Hf": 0.6}}, "Si_O_Si_bridges": 38, "oxygens_on_one_Si": 20, "O_O_bonds": 0}, "structure_from_the_learned_potentials": {"cell_angstrom": [10.5, 10.5, 29.0], "elements": "O O O O Si O O Si Si Si O O Si O O O O Si Si O O O O O Si Si O Si O O O O O Si Si Si O Si Si Si Si O O O O O O Si O O O O O O O O O O Si Si Si O O Si O O Si O O O Si O O O Hf O O Hf O O O Hf O O Hf O Hf Hf O O O O Hf Hf Hf O O O Hf Hf O O O O O O O Hf Hf Hf Hf O O Hf Hf O O O O Hf O O Hf Hf O Hf O Hf O O O Hf O O O O O O Hf O O O O O Y Y Al O Y O O O O Al Al Y O O O O Al O O O", "tags": "01001011111001110110111010011010100000000111001001101010000100000110111021211212122221222112111221122222221111111222111112112112121212122222121111111111111111111111", "positions_angstrom": [[6.782, 2.084, 7.506], [7.914, 8.482, 10.793], [2.41, 1.189, 8.303], [6.141, 0.869, 5.266], [7.968, 4.741, 11.209], [6.708, 7.78, 6.534], [6.681, 4.517, 14.506], [0.057, 1.008, 11.468], [10.36, 5.216, 9.784], [5.664, 7.138, 16.871], [5.212, 1.755, 12.751], [4.824, 8.987, 5.387], [7.979, 6.825, 6.952], [4.538, 10.24, 14.534], [4.018, 5.744, 10.466], [1.236, 4.83, 10.636], [10.348, 5.186, 8.188], [2.469, 0.448, 9.763], [8.463, 7.264, 9.881], [9.706, 1.882, 7.908], [8.498, 9.808, 15.846], [6.282, 7.41, 12.864], [9.969, 6.73, 10.273], [5.014, 4.557, 7.703], [7.107, 8.671, 12.201], [10.426, 5.354, 6.572], [1.465, 5.712, 6.12], [8.923, 8.792, 14.662], [2.08, 9.396, 9.364], [2.702, 5.34, 8.398], [9.24, 4.158, 10.314], [10.083, 3.88, 6.016], [1.532, 0.502, 14.645], [9.359, 0.531, 8.742], [7.016, 2.098, 5.893], [4.957, 0.007, 5.994], [5.346, 5.989, 5.444], [6.513, 0.741, 8.363], [1.21, 9.049, 8.026], [5.143, 7.518, 6.054], [9.977, 2.309, 6.362], [2.45, 8.75, 13.473], [10.203, 2.206, 12.453], [6.633, 3.971, 11.569], [9.336, 6.486, 6.077], [7.905, 10.429, 8.381], [3.74, 0.36, 10.684], [2.366, 6.455, 7.271], [0.948, 1.643, 6.027], [5.829, 9.68, 12.084], [6.187, 1.125, 9.874], [7.331, 5.355, 7.142], [8.838, 5.108, 12.584], [8.602, 1.874, 5.553], [3.606, 3.528, 9.822], [1.222, 7.476, 7.816], [6.362, 3.542, 5.493], [3.753, 7.246, 6.917], [2.174, 0.802, 6.707], [2.855, 4.547, 10.872], [5.979, 4.816, 6.422], [10.334, 9.829, 8.301], [5.356, 10.391, 7.592], [4.13, 4.898, 9.019], [1.809, 9.721, 6.679], [2.899, 4.157, 12.41], [5.027, 1.315, 14.332], [3.577, 0.885, 5.886], [9.406, 0.747, 10.346], [1.387, 1.332, 10.603], [1.194, 9.791, 13.688], [8.545, 7.534, 8.272], [7.669, 5.585, 21.908], [8.881, 4.153, 16.076], [2.417, 6.704, 22.204], [2.536, 7.026, 20.156], [7.738, 1.57, 17.778], [9.419, 1.452, 22.206], [5.414, 10.362, 17.38], [7.667, 8.111, 21.716], [5.881, 1.472, 20.015], [4.167, 4.12, 23.304], [4.159, 2.863, 21.721], [5.918, 8.076, 23.667], [2.417, 1.455, 22.206], [0.115, 5.48, 14.585], [5.919, 6.702, 22.199], [4.167, 9.369, 23.302], [2.42, 5.27, 23.734], [3.283, 9.747, 19.025], [7.487, 6.032, 10.298], [0.664, 8.11, 21.718], [7.468, 7.774, 19.601], [4.567, 8.209, 13.639], [5.098, 4.934, 18.669], [5.921, 5.268, 23.728], [0.666, 2.861, 21.723], [6.983, 7.832, 17.563], [4.247, 1.26, 18.7], [5.918, 1.453, 22.204], [9.418, 2.825, 23.676], [2.415, 8.077, 23.674], [5.918, 0.017, 23.731], [2.419, 0.019, 23.732], [4.167, 0.338, 21.912], [7.667, 2.86, 21.72], [5.858, 6.481, 20.025], [0.39, 4.14, 16.366], [7.586, 2.437, 19.601], [0.771, 2.164, 19.111], [4.257, 8.196, 19.68], [4.426, 7.083, 17.965], [0.09, 8.749, 14.494], [0.667, 9.366, 23.303], [7.668, 9.365, 23.301], [9.418, 0.015, 23.732], [4.905, 2.965, 17.877], [8.641, 9.409, 18.974], [3.183, 4.747, 18.991], [7.432, 10.134, 17.431], [9.408, 7.118, 20.038], [7.668, 0.336, 21.914], [1.595, 5.836, 18.791], [8.464, 5.449, 14.514], [9.417, 8.074, 23.67], [10.486, 8.889, 19.716], [0.362, 4.225, 18.667], [7.669, 4.119, 23.301], [7.03, 4.141, 18.896], [9.417, 5.268, 23.73], [6.024, 9.112, 19.772], [0.668, 4.117, 23.307], [2.585, 1.763, 19.831], [5.917, 2.828, 23.672], [2.682, 8.751, 16.37], [0.668, 0.334, 21.913], [0.67, 5.583, 21.914], [2.416, 2.827, 23.678], [9.42, 6.702, 22.201], [4.159, 8.113, 21.718], [9.47, 1.762, 20.038], [4.167, 5.587, 21.913], [5.238, 8.134, 15.653], [1.367, 3.241, 14.88], [6.779, 3.268, 16.402], [0.655, 3.973, 12.95], [2.226, 1.798, 15.607], [8.221, 9.205, 13.264], [5.136, 4.088, 13.052], [5.861, 5.514, 16.825], [1.006, 8.038, 18.326], [3.702, 6.53, 14.047], [1.078, 2.322, 17.118], [1.982, 9.646, 17.755], [4.148, 9.791, 16.227], [1.809, 7.103, 15.043], [3.038, 0.668, 16.945], [0.706, 0.051, 18.677], [6.369, 1.579, 15.17], [8.428, 7.313, 15.072], [5.3, 0.697, 11.277], [3.853, 2.305, 14.876], [1.586, 5.743, 16.805], [0.413, 10.156, 12.327]]}, "structure_after_r2SCAN": {"cell_angstrom": [10.5, 10.5, 29.0], "elements": "O O O O Si O O Si Si Si O O Si O O O O Si Si O O O O O Si Si O Si O O O O O Si Si Si O Si Si Si Si O O O O O O Si O O O O O O O O O O Si Si Si O O Si O O Si O O O Si O O O Hf O O Hf O O O Hf O O Hf O Hf Hf O O O O Hf Hf Hf O O O Hf Hf O O O O O O O Hf Hf Hf Hf O O Hf Hf O O O O Hf O O Hf Hf O Hf O Hf O O O Hf O O O O O O Hf O O O O O Y Y Al O Y O O O O Al Al Y O O O O Al O O O", "tags": "01001011111001110110111010011010100000000111001001101010000100000110111021211212122221222112111221122222221111111222111112112112121212122222121111111111111111111111", "positions_angstrom": [[6.782, 2.084, 7.506], [7.946, 8.465, 10.767], [2.41, 1.189, 8.303], [6.141, 0.869, 5.266], [7.993, 4.697, 11.166], [6.708, 7.78, 6.534], [6.74, 4.48, 14.428], [0.056, 0.998, 11.453], [10.376, 5.191, 9.778], [5.742, 7.13, 16.77], [5.227, 1.758, 12.705], [4.824, 8.987, 5.387], [7.979, 6.825, 6.952], [4.562, 10.234, 14.46], [4.029, 5.718, 10.481], [1.252, 4.804, 10.63], [10.348, 5.186, 8.188], [2.463, 0.452, 9.759], [8.486, 7.24, 9.869], [9.706, 1.882, 7.908], [8.56, 9.796, 15.786], [6.317, 7.402, 12.808], [9.989, 6.703, 10.276], [5.014, 4.557, 7.703], [7.131, 8.672, 12.157], [10.426, 5.354, 6.572], [1.465, 5.712, 6.12], [8.962, 8.781, 14.598], [2.081, 9.399, 9.364], [2.702, 5.34, 8.398], [9.263, 4.113, 10.28], [10.083, 3.88, 6.016], [1.567, 0.485, 14.596], [9.359, 0.531, 8.742], [7.016, 2.098, 5.893], [4.957, 0.007, 5.994], [5.346, 5.989, 5.444], [6.513, 0.741, 8.363], [1.21, 9.049, 8.026], [5.143, 7.518, 6.054], [9.977, 2.309, 6.362], [2.478, 8.738, 13.413], [10.185, 2.177, 12.452], [6.658, 3.926, 11.51], [9.336, 6.486, 6.077], [7.905, 10.429, 8.381], [3.73, 0.372, 10.687], [2.366, 6.455, 7.271], [0.948, 1.643, 6.027], [5.85, 9.669, 12.026], [6.178, 1.137, 9.863], [7.331, 5.355, 7.142], [8.864, 5.064, 12.54], [8.602, 1.874, 5.553], [3.605, 3.513, 9.799], [1.222, 7.476, 7.816], [6.362, 3.542, 5.493], [3.753, 7.246, 6.917], [2.174, 0.802, 6.707], [2.865, 4.512, 10.872], [5.979, 4.816, 6.422], [10.334, 9.829, 8.301], [5.356, 10.391, 7.592], [4.13, 4.898, 9.019], [1.809, 9.721, 6.679], [2.915, 4.108, 12.402], [5.051, 1.307, 14.277], [3.577, 0.885, 5.886], [9.401, 0.736, 10.344], [1.38, 1.35, 10.587], [1.226, 9.774, 13.638], [8.545, 7.534, 8.272], [7.798, 5.586, 21.806], [8.935, 4.133, 16.022], [2.546, 6.705, 22.103], [2.655, 7.023, 20.061], [7.81, 1.556, 17.69], [9.548, 1.453, 22.104], [5.478, 10.337, 17.298], [7.795, 8.112, 21.614], [5.992, 1.476, 19.917], [4.296, 4.121, 23.203], [4.288, 2.865, 21.62], [6.046, 8.078, 23.566], [2.545, 1.456, 22.104], [0.158, 5.468, 14.532], [6.048, 6.704, 22.098], [4.295, 9.37, 23.201], [2.548, 5.271, 23.633], [3.374, 9.736, 18.955], [7.518, 5.998, 10.27], [0.793, 8.111, 21.617], [7.584, 7.745, 19.488], [4.599, 8.201, 13.567], [5.17, 4.931, 18.562], [6.049, 5.27, 23.626], [0.794, 2.862, 21.622], [7.066, 7.816, 17.459], [4.347, 1.251, 18.612], [6.047, 1.454, 22.103], [9.547, 2.826, 23.574], [2.544, 8.078, 23.572], [6.046, 0.018, 23.629], [2.547, 0.02, 23.63], [4.296, 0.339, 21.81], [7.796, 2.862, 21.618], [5.972, 6.469, 19.922], [0.444, 4.129, 16.315], [7.688, 2.442, 19.498], [0.877, 2.166, 19.054], [4.363, 8.189, 19.582], [4.514, 7.07, 17.872], [0.123, 8.732, 14.437], [0.796, 9.367, 23.201], [7.797, 9.366, 23.199], [9.547, 0.016, 23.631], [4.964, 2.962, 17.781], [8.742, 9.385, 18.87], [3.247, 4.755, 18.888], [7.497, 10.118, 17.363], [9.533, 7.112, 19.947], [7.797, 0.337, 21.812], [1.655, 5.842, 18.717], [8.515, 5.426, 14.463], [9.545, 8.075, 23.569], [10.583, 8.909, 19.636], [0.437, 4.217, 18.597], [7.798, 4.12, 23.199], [7.091, 4.132, 18.804], [9.545, 5.269, 23.628], [6.147, 9.09, 19.66], [0.797, 4.118, 23.206], [2.699, 1.754, 19.751], [6.045, 2.829, 23.571], [2.751, 8.731, 16.304], [0.797, 0.335, 21.811], [0.798, 5.584, 21.812], [2.545, 2.829, 23.576], [9.548, 6.703, 22.099], [4.288, 8.114, 21.616], [9.573, 1.764, 19.95], [4.295, 5.588, 21.811], [5.292, 8.123, 15.564], [1.402, 3.22, 14.83], [6.838, 3.24, 16.311], [0.668, 3.929, 12.914], [2.267, 1.781, 15.554], [8.238, 9.221, 13.221], [5.174, 4.09, 12.992], [5.941, 5.506, 16.724], [1.097, 8.05, 18.261], [3.746, 6.514, 13.972], [1.161, 2.318, 17.061], [2.072, 9.649, 17.685], [4.21, 9.772, 16.151], [1.852, 7.079, 14.968], [3.106, 0.648, 16.877], [0.811, 0.059, 18.619], [6.403, 1.545, 15.102], [8.466, 7.297, 14.992], [5.301, 0.691, 11.256], [3.891, 2.295, 14.842], [1.622, 5.749, 16.74], [0.441, 10.14, 12.281]]}, "run_times": ["melt and quench of 2 cells with the learned potential PET-MAD, 64 runs (164 atoms): 1,967 to 5,320 s each on 4 vCPUs (AMD EPYC, Intel Xeon).", "r²SCAN relaxation, 128 runs (164 atoms): 101 to 835 s each on 16 vCPUs (AMD EPYC, Intel Xeon).", "HSE06 single point, 4 runs (164 atoms): 487 to 615 s each on 16 vCPUs (AMD EPYC)."]}